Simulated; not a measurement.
{"formula": "Rb3NaV2O7", "space_group": "C2/m", "property": "elastic stiffness", "method": {"name": "r²SCAN, from the stresses under strains of about 1% with the atoms relaxed, at 0 K", "program": "dft", "known_error": "In our tests of r²SCAN on semiconductors and insulators without moments, the bulk modulus was typically 6% from the measured one (167 crystals), and the shear modulus 4%, mostly too high (57)."}, "notes": ["The constants are the independent ones, in Voigt's notation, with x along a and y in the plane of a and b.", "The first three moduli are a polycrystal's, as Hill's means of Reuss's and Voigt's bounds, and they give the sound speeds and the Debye temperature. The hydrostatic bulk modulus is a single crystal's, in the limit of zero pressure. The minimum conductivity is Cahill's estimate of what vibrations alone would carry in the same solid fully disordered, at high temperature, and isn't the crystal's.", "An elastically stable crystal can still have unstable vibrations.", "The remaining notes are on the crystal's structure and ground state.", "In a chromate or an alkali metal's vanadate, the gap in r²SCAN can be too wide, as four were by 15 to 23% in our tests."], "structure": {"cell": {"a": 10.558, "b": 6.048, "c": 7.227, "beta": 100.07}, "sites": [["Rb", "2a", 0, 0, 0], ["Rb", "4i", 0.318, 0, 0.2938], ["Na", "2c", 0, 0, 0.5], ["V", "4i", 0.378, 0, 0.7872], ["O", "2b", 0, 0.5, 0], ["O", "4i", 0.2284, 0, 0.8362], ["O", "8j", 0.0972, 0.2717, 0.3353]], "relaxed_in": "r²SCAN", "starting_structure": "a calculated one, made by putting other elements into a structure from the Materials Project or the Crystallography Open Database and relaxing it with the learned potential PET-OMat"}, "values": {"bulk_modulus_GPa": 35.4, "shear_modulus_GPa": 20.2, "young_modulus_GPa": 51.0, "poisson_ratio": 0.26, "elastically_stable": true, "elastic_constants_GPa": {"C11": 67.5, "C12": 21.4, "C13": 23.0, "C22": 82.2, "C23": 16.5, "C33": 61.3, "C44": 21.2, "C55": 15.9, "C66": 20.2, "C15": -13.6, "C25": -2.0, "C35": -3.6, "C46": 1.7}, "density_g_per_cm3": 3.6, "hydrostatic_bulk_modulus_GPa": 33.8, "bulk_modulus_bounds_GPa": [33.8, 37.0], "shear_modulus_bounds_GPa": [19.0, 21.5], "universal_anisotropy_index": 0.74, "bulk_over_shear_modulus": 1.75, "young_moduli_along_x_y_z_GPa": [46.6, 73.5, 52.3], "linear_compressibilities_along_x_y_z_per_TPa": [11.5, 7.33, 10.8], "longitudinal_sound_speed_km_per_s": 4.16, "transverse_sound_speed_km_per_s": 2.37, "mean_sound_speed_km_per_s": 2.63, "debye_temperature_K": 302, "minimum_lattice_thermal_conductivity_W_per_m_K": 0.74}, "ground_state": {"method": "r²SCAN", "program": "dft", "energy_above_hull_meV_per_atom": 0, "magnetic_order": "none"}, "run_times": {"this_property": ["r²SCAN relaxation in a fixed cell for the elastic constants, 9 runs (13 atoms, 90 k-points): from 9 s (4 steps) to 37 s (5 steps) on 16 vCPUs (Intel Xeon), summing to 2.8 min."]}}